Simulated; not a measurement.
{"formula": "Zn0.375Cu0.625WO4", "space_group": "P2/c", "property": "random alloy", "of": {"alloy": "Zn1-xCuxWO4", "x": 0.625}, "method": {"name": "r²SCAN on a special quasirandom cell of 96 atoms, at 0 K and without the entropy of mixing; the gap is HSE06's without spin–orbit coupling, from that cell's highest filled level to its lowest empty one", "program": "The DFT code, and icet 4.0 for the arrangement", "known_error": "In our tests on nine magnetic oxides of copper, HSE06's gap was always wider than the measured one, by 1.4 eV on average."}, "notes": ["The gap is that of one small arrangement, whose outermost levels may lie on a few atoms, so it can differ in a larger cell.", "In our tests two codes' mixing energies differed by up to 1.3 meV per atom, which here would be 0.03 eV in the interaction parameter.", "Without a U, r²SCAN's gap in a compound with moments on an open d shell can be several times too narrow, or missing.", "r²SCAN can choose the wrong magnetic order for an end member, or give one to a crystal that really has none.", "The distances are means over each shared site's 6 nearest atoms in the structure that is given, and leave out any bond that the cell has formed since.", "The formation energy is relative to fcc Cu, hcp Zn, bcc W and O₂ molecules."], "caution": "Some of these results are doubtful; see the notes after them.", "structure": {"cell": {"a": 4.69, "b": 5.823, "c": 4.881, "beta": 92.02}, "sites": [[{"Zn": 0.375, "Cu": 0.625}, "2e", 0, 0.1699, 0.25], ["W", "2f", 0.5, 0.6769, 0.25], ["O", "4g", 0.2425, 0.1312, 0.5874], ["O", "4g", 0.2835, 0.3945, 0.062]], "relaxed_in": "r²SCAN", "starting_structure": "one between the relaxed ZnWO4 and CuWO4, both begun in the structure of ZnWO4, which is a measured one from the Crystallography Open Database"}, "values": {"band_gap_eV": 3.3, "mixing_energy_meV_per_atom": 5.5, "interaction_parameter_eV_per_shared_site": 0.141, "formation_energy_eV_per_atom": -1.919, "net_spin_moment_μB_per_atom": 0.0, "mean_sizes_of_spin_moments_in_atomic_spheres_μB": {"Cu": 0.69}, "density_g_per_cm3": 7.82, "volume_Å3_per_atom": 11.04, "volume_above_vegards_law_percent": 0.2, "mean_lengths_of_the_given_structures_bonds_Å": {"Zn–O": 2.13, "Cu–O": 2.1}}, "ground_state": {"method": "r²SCAN", "program": "dft", "energy_above_hull_meV_per_atom": 8}, "notes_on_the_results": {"notes": ["The cell didn't keep the structure that is given, since it was strained by 5%, so its values are those of a distorted form.", "The cell's spins were started in the antiferromagnetic order that was found for CuWO4. No other start was tried, so a lower state may exist, and a real alloy's spins may be disordered. The mixing energy is taken from each end member's own lowest state, which for ZnWO4 has no moments.", "The structure is the supercell's average, in ZnWO4's symmetry, and the atoms lie up to 0.19 Å from its sites. A learned potential took the relaxation's first steps, and DFT finished it."]}, "run_times": {"this_property": ["r²SCAN single point, 10 runs (12 atoms): from 5 s (48 k-points) to 17 s (90 k-points, spin-polarised, light settings) on 4 vCPUs, summing to 2.1 min.", "r²SCAN single point, 20 runs (spin-polarised): from 7 s (24 atoms, 45 k-points, light settings) to 6.7 min (96 atoms, 48 k-points) on 16 vCPUs (AMD EPYC), summing to 12 min.", "r²SCAN relaxation (12 atoms, 72 k-points, 6 steps): 8 s on 4 vCPUs (AMD EPYC 9R45).", "r²SCAN relaxation, 6 runs (spin-polarised): from 16 s (12 atoms, 144 k-points, 8 steps) to 4.5 min (96 atoms, 12 k-points, 5 steps) on 16 vCPUs (AMD EPYC), summing to 8.2 min.", "r²SCAN single point with band energies, 3 runs (12 atoms, 72 k-points): from 8 s (bands at 49 k-points) to 22 s (bands at 139 k-points) on 4 vCPUs (Intel Xeon), summing to 44 s.", "r²SCAN single point with band energies, 6 runs (spin-polarised): from 22 s (24 atoms, 144 k-points, bands at 15 k-points) to 23 min (96 atoms, 48 k-points, bands at 120 k-points) on 16 vCPUs (AMD EPYC), summing to 44 min.", "r²SCAN+SOC single point with band energies (12 atoms, 48 k-points, bands at 14 k-points): 15 s on 4 vCPUs (Intel Xeon Platinum 8488C).", "The learned potential PET-MAD, first guess at the structure, which DFT may not use (12 atoms): 12 s on 4 vCPUs (Intel Xeon).", "The learned potential PET-OMat, relaxations of the shaken end members, with the choice of their supercell (96 atoms): 49 s on 4 vCPUs (AMD EPYC).", "icet and the learned potential PET-OMat, search for a special quasirandom structure, and its relaxation to start DFT from (96 atoms): 76 s on 4 vCPUs (AMD EPYC).", "r²SCAN relaxation, unconverged (96 atoms, 12 k-points, spin-polarised, 6 steps): 5.4 min on 16 vCPUs (AMD EPYC).", "HSE06 single point with band energies (96 atoms, 4 k-points, bands at 3 k-points, spin-polarised): 4.3 min on 32 vCPUs (AMD EPYC).", "Together these used 21 vCPU-hours.", "Of these, the runs added for a random alloy's supercell (methods run: r²SCAN, a learned potential, HSE06) used 21 vCPU-hours.", "A calculation may also rest on runs that weren't added for it.", "Its runs, timed or not, include those on its pure end members."]}}